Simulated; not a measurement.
{"formula": "Cs2NaScF6", "space_group": "Fm-3m", "property": "point defect", "of": {"defect": "Sc on Na's site"}, "method": {"name": "HSE06 supercell at one k-point, with the atoms held where r²SCAN left them after a search in PBEsol, and corrected for its size", "program": "VASP 6.6.1, with our DFT code for the band gap and the permittivities, and pydefect 0.10.1 for the correction"}, "notes": ["VASP then ran HSE06 on five of the defect's structures and on the perfect cell, with the atoms held. Those are the states that were stable in r²SCAN or might become so, with any other spin that lay lowest in PBEsol but that neither of the two could hold, and the hybrid hasn't tested any other charge. The valence-band top is the perfect cell's highest level, moved by r²SCAN's step from its k-point to the true top, and the gap of 9.4 eV is HSE06's by our DFT code.", "The remaining notes are on the crystal's structure and ground state.", "The gap of a halide in r²SCAN is typically 25 to 35% too narrow, by our tests."], "caution": "Some of these results are doubtful; see the notes after them.", "structure": {"cell": {"a": 8.823}, "sites": [["Cs", "8c", 0.25, 0.25, 0.25], ["Na", "4a", 0, 0, 0], ["Sc", "4b", 0.5, 0.5, 0.5], ["F", "24e", 0.2697, 0, 0]], "relaxed_in": "r²SCAN", "starting_structure": "a calculated one from the Materials Project"}, "values": {"stable_charges": null, "transition_levels": null}, "ground_state": {"method": "r²SCAN", "program": "our DFT code", "energy_above_hull_meV_per_atom": 0, "magnetic_order": "none"}, "notes_on_the_results": {"notes": ["Charges from +2 to −2 were calculated, in a supercell of 60 atoms whose images lie 10.8 Å apart. There, at one mean-value k-point, away from Γ, VASP relaxed 21 defect structures with PBEsol, and then, with r²SCAN, the best at each charge that the defect held. A relaxation stops, often at its first step in the second functional, once it is predicted to gain under 4 meV more in the first or 8 meV in the second, and that gain is counted. One that runs out of steps may have up to 50 meV left. The size correction (after Kumagai and Oba) uses a static permittivity of 7.0.", "Its levels in HSE06 aren't settled, since not every run finished soundly.", "Counting from the valence-band top, the study from r²SCAN's energies, in the same gap, has (+2/+1) at 7.05 eV; (+1/0) at 8.22 eV; (0/−1) at 8.66 eV.", "These further numbers aren't settled. By HSE06's own states, at +2 and +1, (+2/+1) lies 2.35 eV below the conduction-band bottom."], "on_the_method": {"known_error": "This sort of defect wasn't checked systematically, but donors' levels deeper than 0.1 eV were 0.3 eV from measured ones on average, and anion vacancies' 0.5 eV."}}, "run_times": {"this_property": ["Our DFT code, r²SCAN single point (10 atoms, 4×4×4 k-mesh): 4 s on 4 vCPUs (AMD EPYC).", "Our DFT code, HSE06 single point with band energies (10 atoms, 3×3×3 k-mesh, bands at 3 k-points): 15 s on 16 vCPUs (AMD EPYC).", "Our DFT code, r²SCAN single point with band energies (10 atoms, 5×5×5 k-mesh, bands at 4 k-points): 4 s on 4 vCPUs (AMD EPYC).", "Our DFT code, r²SCAN DFPT Γ-point phonons, permittivity and Born charges with their ground state (10 atoms, 4×4×4 k-mesh, further k-points of its own for the field's response): 33 s on 4 vCPUs (AMD EPYC).", "pydefect, finite-size charge corrections, 22 runs: 2 to 3 s each on 4 vCPUs, summing to 47 s.", "Its runs, timed or not, include those on the perfect crystal, and the semilocal search for the defect's structures."]}}